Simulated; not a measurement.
{"formula": "UNb3O10", "space_group": "Fddd", "property": "magnetic ground state among collinear orders", "method": {"name": "r²SCAN+U (U = 1 eV on uranium)", "program": "dft", "known_error": "On oxides and halides of Ce and uranium we have tested it on only two measured magnets, which are too few to give its error."}, "notes": ["The moments are spins alone, and a site's is that within a sphere whose radius is about 0.4 of its atom's shortest bond.", "A label such as O2 counts that element's sites, in the structure's order.", "The values with spin–orbit coupling rest on a further run, with no atom moved and the spins started along c. All the others leave it out.", "The moments on uranium are the spins alone, without the orbital moment, which opposes the spin and is usually as large or larger. The real moments on uranium, and their order, may be quite different, or they may vanish.", "In our tests on UO₂, CeO₂ and CeF₃, the gap in r²SCAN+U was about 1 to 3 eV too narrow (against the measured gaps in Chen and Kaltsoyannis, J. Phys. Chem. C 126, 11426, 2022; Lukens et al., Chemical Science, 2023; and Itoh et al., Journal of Luminescence, 2009).", "With spin–orbit coupling a gap in r²SCAN+U is usually too narrow, so it needn't be nearer the real one than the gap without."], "caution": "Some of these results are doubtful; see the notes after them.", "structure": {"origin_choice": 2, "cell": {"a": 7.449, "b": 12.857, "c": 15.871}, "sites": [["U", "8a", 0.125, 0.125, 0.125], ["Nb", "8b", 0.125, 0.125, 0.625], ["Nb", "16g", 0.125, 0.125, 0.3849], ["O", "16f", 0.125, 0.3271, 0.125], ["O", "16g", 0.125, 0.125, 0.0071], ["O", "16g", 0.125, 0.125, 0.5004], ["O", "32h", 0.0712, 0.2735, 0.8779]], "relaxed_in": "r²SCAN+U (U = 1 eV on uranium)", "starting_structure": "a measured one from the Crystallography Open Database"}, "values": {"magnetic_order": "ferromagnetic", "kind_of_order_is_decided_in_this_method": false, "net_moment_μB_per_formula_unit": 1.0, "magnetisation_T": 0.061, "site_moments_μB": {"U": 0.77, "O2": -0.04}, "with_spin_orbit": {"sizes_of_spin_moments_μB": {"U": 0.72}, "net_spin_moment_μB_per_formula_unit": 0.94}, "without_it_on_the_same_k_points": {"sizes_of_spin_moments_μB": {"U": 0.77}, "net_spin_moment_μB_per_formula_unit": 1.0}}, "ground_state": {"method": "r²SCAN+U", "program": "dft", "energy_above_hull_meV_per_atom": 3}, "notes_on_the_results": {"notes": ["The lowest orders that were compared lie within 1 meV per magnetic atom of each other, so in this method the crystal would order only below about 10 K, if at all, unless other pairs of spins couple more strongly.", "The magnetic order is undecided, since the lowest states are too close to rank with confidence. One of them has opposed spins and no net moment, and the values are for another.", "This is the lowest state found from seven collinear starts. With the full k-points, and relaxed only where that promised a gain, the best other state, in which the share of U–U pairs that are opposed is all at 5.44 Å and none at 7.43 Å, lies within 0.1 meV per U of it.", "The electrons with a U may settle in several states, and this is the lowest that a search found in this cell."]}}